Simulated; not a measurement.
{"series": "Selective deposition: Ti(NMe₂)₄ [tetrakis(dimethylamido)titanium] on each surface", "what_changes": "the surface", "about": "These values are gathered from the members' own records, and the series may have further members that aren't given here. A pair of members is compared in the methods that have both. The methods disagree on it if two put it in opposite orders, each by more than any stated margin, and it's otherwise too close to tell if one is within that margin. Signs are counted likewise. A percentage is null where the mean size is within the margin. Agreement between methods doesn't show that they're right.", "quantities": [{"quantity": "the whole molecule's adsorption energy, in eV", "methods_and_checks": ["Plane-wave PAW DFT on slabs in the DFT code. Learned potentials proposed the structures, r²SCAN+rVV10 converged them, and any other method is a single point on those. Energies have no zero-point terms. The fastest of the searched reactions is taken for each member, by transition-state theory at 250 °C and 10 Pa, so its sort can change along the series. No rate can exceed the gas's collisions with a site. A star marks what is bound to the surface, and an amorphous face is one small patch, whose sites may not be typical. A product can fall back until its by-product leaves, or until a further step uses it up, which is assumed to take a second. An H atom that splits off an arriving molecule on a metal is assumed not to return. This method's transition states missed our check against measurements: r²SCAN+rVV10 put 18 of 19, mostly of small molecules on silicon and metals, lower against the gas than experiments do, and was off by 0.38 eV on average (76% of their mean size, or 3.7 decades in a rate at 250 °C), and rev-vdW-DF2 by 0.30 eV (59%). A second check judged r²SCAN+rVV10's mean errors by pass marks that we fixed beforehand. Its measurements are mostly of small molecules, and its desorptions mostly of weakly bound ones, near 200 K. The 55 free-energy barriers to desorption from metals were 22% off, mostly too high, which passes, but is no better than guessing one value for all (rev-vdW-DF2 was 30% off, mostly too low, and misses). Without Au and Ag r²SCAN+rVV10's error is 32%, which would miss. The 31 on bare oxides and graphite were 18% off, which passes (rev-vdW-DF2 was 29% off, and misses). The 20 prefactors of desorption were 1.5 decades off, mostly too high, which only just passes, but is no better than guessing one value for all. The 16 free-energy barriers to a first reaction on metals were 26% off, mostly too low, which misses (rev-vdW-DF2 was 26% off, mostly too low, and misses). The 14 free-energy barriers to a layer's decomposition on metals were 51% off, mostly too high, which misses, and is no better than guessing one value for all (rev-vdW-DF2 was 50% off, and misses). The worst was four times too high, in a perfect layer that left its fragments no free site, and 3 more layers gave no value. The 10 chances that a precursor reacts at a collision were 4.2 decades off, too high in 8, which misses, and is no better than guessing one value for all (rev-vdW-DF2 was 4.0 decades off, too high in 8, and misses). About half of those references are our estimates from the dose that saturates a face, whereas the calculation is for its best site. The 12 chances that H₂ or CH₄ reacts at a collision with a metal were 1.6 decades off, too high in 12, which passes (rev-vdW-DF2 was 1.0 decades off, too high in 10, and passes). The 43 full layers' densities were 27% off, which misses. On metals the outcome was right for 42 of 43 molecules that react on heating, and 18 of 27 that leave whole, which misses. Another 5 of its slowest cases hadn't ended. No rate was checked for a precursor of Mo, Ru or Hf, on a native oxide, or for any precursor on a layer. These are calculated steps on ideal slabs, and no forecast of whether or where a film grows, even where the methods agree. A rule that we built on such steps called 22 of 50 published cases of selective deposition rightly (44%), where always saying “no selectivity” gets 25."], "members": [{"member": "Cu₂O(100) with 5.6 bridging OH per nm² (a model of copper's native oxide)", "r²SCAN+rVV10": -1.15, "rev-vdW-DF2": -0.9, "optB88-vdW": -1.19, "HSE06-D3(BJ)": -1.24}, {"member": "a disordered RuO₂ layer on Ru(0001), with 3.8 OH per nm² (a model of ruthenium's native oxide)", "note": "The face has rearranged under the bound molecule, in that 1 of its Ru–O bonds parted. The binding includes that, and no barrier to it was searched for. In r²SCAN+rVV10 the sizes of the face's moments grow by 4 μB in all under the bound molecule, and the binding includes that change.", "r²SCAN+rVV10": -3.46, "rev-vdW-DF2": -2.65, "optB88-vdW": -3.02}, {"member": "amorphous Al₂O₃ with 7.2 OH per nm²", "r²SCAN+rVV10": -1.61, "rev-vdW-DF2": -1.35, "optB88-vdW": -1.73, "HSE06-D3(BJ)": -1.57, "ωB97M-V": -1.72}, {"member": "amorphous SiO₂ with 4.1 OH per nm²", "r²SCAN+rVV10": -1.29, "rev-vdW-DF2": -1.15, "optB88-vdW": -1.47, "HSE06-D3(BJ)": -1.28, "ωB97M-V": -1.2}, {"member": "amorphous Si₃N₄ with 4.3 NH₂ and 4.3 NH per nm²", "r²SCAN+rVV10": -0.92, "rev-vdW-DF2": -0.82, "optB88-vdW": -1.13, "HSE06-D3(BJ)": -1.04, "ωB97M-V": -1.0}, {"member": "amorphous TiO₂ with 4.1 OH per nm²", "r²SCAN+rVV10": -1.97, "rev-vdW-DF2": -1.49, "optB88-vdW": -1.86, "HSE06-D3(BJ)": -1.93, "ωB97M-V": -1.97}, {"member": "bare Co(0001)", "note": "The bound molecule comes within 2.2 Å of its periodic image, so its energy includes that contact.", "r²SCAN+rVV10": -2.25, "rev-vdW-DF2": -1.79, "optB88-vdW": -1.93}, {"member": "bare Cu(111)", "note": "The bound molecule comes within 2.5 Å of its periodic image, so its energy includes that contact.", "r²SCAN+rVV10": -1.53, "rev-vdW-DF2": -0.97, "optB88-vdW": -1.19}, {"member": "bare Mo(110)", "r²SCAN+rVV10": -3.53, "rev-vdW-DF2": -3.1, "optB88-vdW": -3.11}, {"member": "bare Ru(0001)", "note": "The bound molecule comes within 3.0 Å of its periodic image, so its energy includes that contact.", "r²SCAN+rVV10": -3.74, "rev-vdW-DF2": -3.02, "optB88-vdW": -2.98}, {"member": "bare W(110)", "r²SCAN+rVV10": -3.84, "rev-vdW-DF2": -3.28, "optB88-vdW": -3.23}, {"member": "methylated amorphous SiO₂ (a model of SiOCH), with 2.8 Si–CH₃ and 1.4 OH per nm²", "r²SCAN+rVV10": -0.97, "rev-vdW-DF2": -0.88, "optB88-vdW": -1.16, "HSE06-D3(BJ)": -1.01, "ωB97M-V": -0.95}]}, {"quantity": "the energy of the fastest reaction's top, from the reactants, in eV", "methods_and_checks": ["Plane-wave PAW DFT on slabs in the DFT code. Learned potentials proposed the structures, r²SCAN+rVV10 converged them, and any other method is a single point on those. Energies have no zero-point terms. The fastest of the searched reactions is taken for each member, by transition-state theory at 250 °C and 10 Pa, so its sort can change along the series. No rate can exceed the gas's collisions with a site. A star marks what is bound to the surface, and an amorphous face is one small patch, whose sites may not be typical. A product can fall back until its by-product leaves, or until a further step uses it up, which is assumed to take a second. An H atom that splits off an arriving molecule on a metal is assumed not to return. This method's transition states missed our check against measurements: r²SCAN+rVV10 put 18 of 19, mostly of small molecules on silicon and metals, lower against the gas than experiments do, and was off by 0.38 eV on average (76% of their mean size, or 3.7 decades in a rate at 250 °C), and rev-vdW-DF2 by 0.30 eV (59%). A second check judged r²SCAN+rVV10's mean errors by pass marks that we fixed beforehand. Its measurements are mostly of small molecules, and its desorptions mostly of weakly bound ones, near 200 K. The 55 free-energy barriers to desorption from metals were 22% off, mostly too high, which passes, but is no better than guessing one value for all (rev-vdW-DF2 was 30% off, mostly too low, and misses). Without Au and Ag r²SCAN+rVV10's error is 32%, which would miss. The 31 on bare oxides and graphite were 18% off, which passes (rev-vdW-DF2 was 29% off, and misses). The 20 prefactors of desorption were 1.5 decades off, mostly too high, which only just passes, but is no better than guessing one value for all. The 16 free-energy barriers to a first reaction on metals were 26% off, mostly too low, which misses (rev-vdW-DF2 was 26% off, mostly too low, and misses). The 14 free-energy barriers to a layer's decomposition on metals were 51% off, mostly too high, which misses, and is no better than guessing one value for all (rev-vdW-DF2 was 50% off, and misses). The worst was four times too high, in a perfect layer that left its fragments no free site, and 3 more layers gave no value. The 10 chances that a precursor reacts at a collision were 4.2 decades off, too high in 8, which misses, and is no better than guessing one value for all (rev-vdW-DF2 was 4.0 decades off, too high in 8, and misses). About half of those references are our estimates from the dose that saturates a face, whereas the calculation is for its best site. The 12 chances that H₂ or CH₄ reacts at a collision with a metal were 1.6 decades off, too high in 12, which passes (rev-vdW-DF2 was 1.0 decades off, too high in 10, and passes). The 43 full layers' densities were 27% off, which misses. On metals the outcome was right for 42 of 43 molecules that react on heating, and 18 of 27 that leave whole, which misses. Another 5 of its slowest cases hadn't ended. No rate was checked for a precursor of Mo, Ru or Hf, on a native oxide, or for any precursor on a layer. These are calculated steps on ideal slabs, and no forecast of whether or where a film grows, even where the methods agree. A rule that we built on such steps called 22 of 50 published cases of selective deposition rightly (44%), where always saying “no selectivity” gets 25."], "members": [{"member": "Cu₂O(100) with 5.6 bridging OH per nm² (a model of copper's native oxide)", "note": "O–H* + Ti(NMe₂)₄ → O–Ti(NMe₂)₃* + HNMe₂.", "r²SCAN+rVV10": -0.98, "rev-vdW-DF2": -0.65, "optB88-vdW": -0.94, "HSE06-D3(BJ)": -0.96}, {"member": "a disordered RuO₂ layer on Ru(0001), with 3.8 OH per nm² (a model of ruthenium's native oxide)", "note": "O–H* + Ti(NMe₂)₄ → O–Ti(NMe₂)₃* + HNMe₂. In r²SCAN+rVV10 its products lie 0.42 eV above that top, which can matter more to its rate. The face has rearranged under the bound molecule, in that 1 of its Ru–O bonds parted. The binding includes that, and no barrier to it was searched for. In r²SCAN+rVV10 the sizes of the face's moments grow by 4 μB in all under the bound molecule, and the binding includes that change.", "r²SCAN+rVV10": -2.97, "rev-vdW-DF2": -2.2, "optB88-vdW": -2.54}, {"member": "amorphous Al₂O₃ with 7.2 OH per nm²", "note": "O–H* + Ti(NMe₂)₄ → O–Ti(NMe₂)₃* + HNMe₂.", "r²SCAN+rVV10": -1.27, "rev-vdW-DF2": -0.99, "optB88-vdW": -1.34, "HSE06-D3(BJ)": -1.19, "ωB97M-V": -1.22}, {"member": "amorphous SiO₂ with 4.1 OH per nm²", "note": "O–H* + Ti(NMe₂)₄ → O–Ti(NMe₂)₃* + HNMe₂. Its top has no imaginary vibration among the atoms that were moved, so it's very flat, or needs more of the face to move. One of its bonds parts where no saddle was located, so its saddle is that of another stage. Its saddle is very loose, or another motion's.", "r²SCAN+rVV10": -1.36, "rev-vdW-DF2": -1.2, "optB88-vdW": -1.65, "HSE06-D3(BJ)": -1.33, "ωB97M-V": -1.34}, {"member": "amorphous Si₃N₄ with 4.3 NH₂ and 4.3 NH per nm²", "note": "N–H* + Ti(NMe₂)₄ → N–Ti(NMe₂)₃* + HNMe₂.", "r²SCAN+rVV10": -0.4, "rev-vdW-DF2": -0.27, "optB88-vdW": -0.59, "HSE06-D3(BJ)": -0.48, "ωB97M-V": -0.34}, {"member": "amorphous TiO₂ with 4.1 OH per nm²", "note": "O–H* + Ti(NMe₂)₄ → O–Ti(NMe₂)₃* + HNMe₂. A path with no barrier was found."}, {"member": "bare Co(0001)", "note": "Ti(NMe₂)₄ → C₈H₂₃N₄Ti* + H*, by C–H scission. The bound molecule comes within 2.2 Å of its periodic image, so its energy includes that contact.", "r²SCAN+rVV10": -1.65, "rev-vdW-DF2": -1.32, "optB88-vdW": -1.36}, {"member": "bare Cu(111)", "note": "Ti(NMe₂)₄ → C₈H₂₃N₄Ti* + H*, by C–H scission. The bound molecule comes within 2.5 Å of its periodic image, so its energy includes that contact.", "r²SCAN+rVV10": -0.56, "rev-vdW-DF2": -0.06, "optB88-vdW": -0.23}, {"member": "bare Mo(110)", "note": "Ti(NMe₂)₄ → C₈H₂₃N₄Ti* + H*, by C–H scission.", "r²SCAN+rVV10": -3.09, "rev-vdW-DF2": -2.7, "optB88-vdW": -2.66}, {"member": "bare Ru(0001)", "note": "Ti(NMe₂)₄ → C₈H₂₃N₄Ti* + H*, by C–H scission. The bound molecule comes within 3.0 Å of its periodic image, so its energy includes that contact.", "r²SCAN+rVV10": -3.35, "rev-vdW-DF2": -2.65, "optB88-vdW": -2.53}, {"member": "bare W(110)", "note": "Ti(NMe₂)₄ → C₈H₂₃N₄Ti* + H*, by C–H scission.", "r²SCAN+rVV10": -3.48, "rev-vdW-DF2": -2.94, "optB88-vdW": -2.83}, {"member": "methylated amorphous SiO₂ (a model of SiOCH), with 2.8 Si–CH₃ and 1.4 OH per nm²", "note": "O–H* + Ti(NMe₂)₄ → O–Ti(NMe₂)₃* + HNMe₂. A path with no barrier was found."}]}, {"quantity": "the fastest reaction's barrier from the bound molecule, in eV", "methods_and_checks": ["Plane-wave PAW DFT on slabs in the DFT code. Learned potentials proposed the structures, r²SCAN+rVV10 converged them, and any other method is a single point on those. Energies have no zero-point terms. The fastest of the searched reactions is taken for each member, by transition-state theory at 250 °C and 10 Pa, so its sort can change along the series. No rate can exceed the gas's collisions with a site. A star marks what is bound to the surface, and an amorphous face is one small patch, whose sites may not be typical. A product can fall back until its by-product leaves, or until a further step uses it up, which is assumed to take a second. An H atom that splits off an arriving molecule on a metal is assumed not to return. This method's transition states missed our check against measurements: r²SCAN+rVV10 put 18 of 19, mostly of small molecules on silicon and metals, lower against the gas than experiments do, and was off by 0.38 eV on average (76% of their mean size, or 3.7 decades in a rate at 250 °C), and rev-vdW-DF2 by 0.30 eV (59%). A second check judged r²SCAN+rVV10's mean errors by pass marks that we fixed beforehand. Its measurements are mostly of small molecules, and its desorptions mostly of weakly bound ones, near 200 K. The 55 free-energy barriers to desorption from metals were 22% off, mostly too high, which passes, but is no better than guessing one value for all (rev-vdW-DF2 was 30% off, mostly too low, and misses). Without Au and Ag r²SCAN+rVV10's error is 32%, which would miss. The 31 on bare oxides and graphite were 18% off, which passes (rev-vdW-DF2 was 29% off, and misses). The 20 prefactors of desorption were 1.5 decades off, mostly too high, which only just passes, but is no better than guessing one value for all. The 16 free-energy barriers to a first reaction on metals were 26% off, mostly too low, which misses (rev-vdW-DF2 was 26% off, mostly too low, and misses). The 14 free-energy barriers to a layer's decomposition on metals were 51% off, mostly too high, which misses, and is no better than guessing one value for all (rev-vdW-DF2 was 50% off, and misses). The worst was four times too high, in a perfect layer that left its fragments no free site, and 3 more layers gave no value. The 10 chances that a precursor reacts at a collision were 4.2 decades off, too high in 8, which misses, and is no better than guessing one value for all (rev-vdW-DF2 was 4.0 decades off, too high in 8, and misses). About half of those references are our estimates from the dose that saturates a face, whereas the calculation is for its best site. The 12 chances that H₂ or CH₄ reacts at a collision with a metal were 1.6 decades off, too high in 12, which passes (rev-vdW-DF2 was 1.0 decades off, too high in 10, and passes). The 43 full layers' densities were 27% off, which misses. On metals the outcome was right for 42 of 43 molecules that react on heating, and 18 of 27 that leave whole, which misses. Another 5 of its slowest cases hadn't ended. No rate was checked for a precursor of Mo, Ru or Hf, on a native oxide, or for any precursor on a layer. These are calculated steps on ideal slabs, and no forecast of whether or where a film grows, even where the methods agree. A rule that we built on such steps called 22 of 50 published cases of selective deposition rightly (44%), where always saying “no selectivity” gets 25."], "members": [{"member": "Cu₂O(100) with 5.6 bridging OH per nm² (a model of copper's native oxide)", "note": "O–H* + Ti(NMe₂)₄ → O–Ti(NMe₂)₃* + HNMe₂.", "r²SCAN+rVV10": 0.17, "rev-vdW-DF2": 0.25, "optB88-vdW": 0.25, "HSE06-D3(BJ)": 0.28}, {"member": "a disordered RuO₂ layer on Ru(0001), with 3.8 OH per nm² (a model of ruthenium's native oxide)", "note": "O–H* + Ti(NMe₂)₄ → O–Ti(NMe₂)₃* + HNMe₂. In r²SCAN+rVV10 its products lie 0.42 eV above that top, which can matter more to its rate. The face has rearranged under the bound molecule, in that 1 of its Ru–O bonds parted. The binding includes that, and no barrier to it was searched for. In r²SCAN+rVV10 the sizes of the face's moments grow by 4 μB in all under the bound molecule, and the binding includes that change.", "r²SCAN+rVV10": 0.49, "rev-vdW-DF2": 0.45, "optB88-vdW": 0.49}, {"member": "amorphous Al₂O₃ with 7.2 OH per nm²", "note": "O–H* + Ti(NMe₂)₄ → O–Ti(NMe₂)₃* + HNMe₂.", "r²SCAN+rVV10": 0.34, "rev-vdW-DF2": 0.35, "optB88-vdW": 0.39, "HSE06-D3(BJ)": 0.38, "ωB97M-V": 0.49}, {"member": "amorphous Si₃N₄ with 4.3 NH₂ and 4.3 NH per nm²", "note": "N–H* + Ti(NMe₂)₄ → N–Ti(NMe₂)₃* + HNMe₂.", "r²SCAN+rVV10": 0.51, "rev-vdW-DF2": 0.55, "optB88-vdW": 0.54, "HSE06-D3(BJ)": 0.56, "ωB97M-V": 0.66}, {"member": "bare Co(0001)", "note": "Ti(NMe₂)₄ → C₈H₂₃N₄Ti* + H*, by C–H scission. The bound molecule comes within 2.2 Å of its periodic image, so its energy includes that contact.", "r²SCAN+rVV10": 0.6, "rev-vdW-DF2": 0.47, "optB88-vdW": 0.58}, {"member": "bare Cu(111)", "note": "Ti(NMe₂)₄ → C₈H₂₃N₄Ti* + H*, by C–H scission. The bound molecule comes within 2.5 Å of its periodic image, so its energy includes that contact.", "r²SCAN+rVV10": 0.97, "rev-vdW-DF2": 0.91, "optB88-vdW": 0.96}, {"member": "bare Mo(110)", "note": "Ti(NMe₂)₄ → C₈H₂₃N₄Ti* + H*, by C–H scission.", "r²SCAN+rVV10": 0.44, "rev-vdW-DF2": 0.4, "optB88-vdW": 0.45}, {"member": "bare Ru(0001)", "note": "Ti(NMe₂)₄ → C₈H₂₃N₄Ti* + H*, by C–H scission. The bound molecule comes within 3.0 Å of its periodic image, so its energy includes that contact.", "r²SCAN+rVV10": 0.39, "rev-vdW-DF2": 0.37, "optB88-vdW": 0.45}, {"member": "bare W(110)", "note": "Ti(NMe₂)₄ → C₈H₂₃N₄Ti* + H*, by C–H scission.", "r²SCAN+rVV10": 0.36, "rev-vdW-DF2": 0.35, "optB88-vdW": 0.41}]}, {"quantity": "the fastest reaction's effective free-energy barrier G at 250 °C and 10 Pa, in eV, such that its rate for a site is (kT/h) exp(−G/kT)"}]}